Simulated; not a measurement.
{"formula": "CdCo4O8", "space_group": "C2/m", "property": "Bader charges", "method": {"name": "r²SCAN+U (U = 2.3 eV on Co), with Bader's analysis of the density", "program": "our DFT code", "known_error": "In our tests on over 100 crystals, our DFT code's and VASP's mean charges of an element differed by 0.01 e in the median, and by about 0.3 e at most, in perchlorates, where our DFT code's match a calculation with all the electrons."}, "notes": ["Sites are numbered by element in the order of the structure's list, and are given only where an element's atoms differ by 0.05 e or more.", "A Bader charge is not an oxidation state: in a salt it's usually smaller, and in an alloy it also counts how the atoms share the space.", "Our own script averages the atoms' charges, and gives any maximum of the density on a bond between two like atoms of a non-metal or metalloid to those atoms.", "The remaining notes are on the crystal's structure and ground state.", "In our tests on oxides, the gap in r²SCAN with a U missed measured ones by 0.5 eV on average, and was about as often too wide as too narrow.", "r²SCAN+U can choose the wrong magnetic order, or give one to a crystal that really has none.", "With a U, an order of the d orbitals can distort a crystal far more than it really does."], "values": {"mean_charges_e": {"Cd": 1.43, "Co": 1.59, "O": -0.97}, "charges_of_unlike_sites_e": {"Co1": 1.49, "Co2": 1.55, "Co3": 1.66, "O1": -0.91, "O2": -0.98, "O3": -1.0}, "mean_basin_volumes_Å3": {"Cd": 16.3, "Co": 6.9, "O": 12.7}}, "structure": {"cell": {"a": 9.708, "b": 5.611, "c": 6.225, "beta": 120.16}, "sites": [["Cd", "2a", 0, 0, 0], ["Co", "2c", 0, 0, 0.5], ["Co", "2d", 0, 0.5, 0.5], ["Co", "4f", 0.25, 0.25, 0.5], ["O", "4i", 0.2259, 0, 0.6739], ["O", "4i", 0.2718, 0, 0.3164], ["O", "8j", 0.028, 0.2473, 0.3177]], "relaxed_in": "r²SCAN+U (U = 2.3 eV on Co)", "starting_structure": "a calculated one from the Alexandria database"}, "ground_state": {"method": "r²SCAN+U", "program": "our DFT code", "energy_above_hull_meV_per_atom": 63, "magnetic_order": "antiferromagnetic"}, "notes_on_the_results": {"notes": ["The remaining notes are on the crystal's structure and ground state.", "The crystal's relaxation began in space group R-3m with 13 atoms in the primitive cell, and didn't keep that symmetry."]}, "run_times": {"this_property": ["Our DFT code, r²SCAN+U single point with Bader charges (13 atoms, 288 k-points, spin-polarised): 1.7 min on 16 vCPUs (Intel Xeon)."]}}